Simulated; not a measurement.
{"formula": "BaMgPt", "space_group": "P4/nmm", "property": "orbital make-up of the electronic states", "method": {"name": "r²SCAN, with Löwdin's projections of the states", "program": "our DFT code", "known_error": "In our tests on 61 crystals, our DFT code and VASP agreed within 0.05 eV on a centre and 1 point on a share nine times in ten, but another choice of orbitals often changes a share by 10 to 60% of itself, and typically moves a centre by 0.1 eV, or by 0.3 for an early metal's d and 0.7 for a metal's p."}, "notes": ["Our DFT code projects the states on free atoms' orbitals, made orthogonal by Löwdin's method, and our own script averages over energy, so counts and shares are approximate.", "A shell's centre is the mean energy of the middle 80% of its filled states, over all its element's atoms, and its marks are the means around their 10% and 90% points. Its count includes its share of the bonds, so a formally empty shell has one too.", "Energies are from the Fermi level, and states are counted down to −12 eV, or −17 for Ba 5p. A shell may have gaps between its marks, so its centre is a mean and needn't be a level. Weight in a distant band can pull a mark far out, and the centre too.", "Densities of states are of both spins, and are converged to about 5%, except beside narrow peaks and in dips. Those at the Fermi level are averaged over about 0.1 eV, so beside a steep edge they take in its tail.", "The empty d shell of Ba is projected on for the shares, and not for the counts.", "The d shell of Ba is wide enough to take in part of the neighbours' states, so its weight at the Fermi level can be too high.", "These states are calculated without spin–orbit coupling, which would split Ba 5p and Pt 5d."], "caution": "Some of these results are doubtful; see the notes after them.", "values": {"filled_shells": {"Ba 5p": {"electrons_per_atom": 6.0, "centre_eV": -14.18, "lower_mark_eV": -14.4, "upper_mark_eV": -14.0}, "Pt 5d": {"electrons_per_atom": 9.5, "centre_eV": -3.1, "lower_mark_eV": -3.7, "upper_mark_eV": -2.7}}, "states_at_the_fermi_level_per_eV_per_atom": 0.28, "mean_states_per_eV_per_atom_in_ranges_from_the_fermi_level": {"−1.5 to 0 eV": 0.41, "−0.3 to 0 eV": 0.19, "0 to 0.3 eV": 0.65, "0 to 1.5 eV": 0.82}, "shares_at_the_fermi_level_percent": {"Ba 5d": 43, "Pt 5d": 9, "the rest": 48}, "states_at_the_fermi_level_per_eV_per_atom_of_its_element": {"Ba 5d": 0.36, "Pt 5d": 0.075}}, "structure": {"origin_choice": 2, "cell": {"a": 4.417, "c": 8.36}, "sites": [["Ba", "2c", 0.25, 0.25, 0.337], ["Mg", "2a", 0.75, 0.25, 0], ["Pt", "2c", 0.25, 0.25, 0.8069]], "relaxed_in": "r²SCAN", "starting_structure": "a calculated one from the Open Quantum Materials Database"}, "ground_state": {"method": "r²SCAN", "program": "our DFT code", "energy_above_hull_meV_per_atom": 0, "magnetic_order": "none"}, "notes_on_the_results": {"notes": ["Within 1.5 eV of the Fermi level the density of states, per eV and atom and averaged over about 0.1 eV, is highest (1.26) at +1.45 eV. Within 1.5 eV of the Fermi level it is lowest (0.18) at −0.20 eV.", "The rest of the states lies in shells that aren't named, such as most elements' outer s, or in no orbital, as between the atoms. At the Fermi level it is so large that the named shells are a poor description. Most metals' empty p shells aren't projected on, so their neighbours' counts and shares take in part of that weight."]}, "run_times": {"this_property": ["Our DFT code, r²SCAN single point with density of states, 2 runs (6 atoms, 320 k-points, 1,800-point k-mesh for the density of states): 31 to 37 s each on 4 vCPUs (AMD EPYC).", "Of these, the runs added for the analysis of the shells (methods run: r²SCAN) used 2.5 vCPU-minutes.", "Of these, the runs added for the analysis of the Fermi level (methods run: r²SCAN) used 2.1 vCPU-minutes.", "A calculation may also rest on runs that weren't added for it."]}}